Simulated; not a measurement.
{"formula": "YMgAlSe4", "space_group": "Imma", "property": "point defect", "of": {"defect": "Zr on Y's site"}, "method": {"name": "DD-RSH-CAM supercell at one k-point, with the atoms held where r²SCAN+rVV10 left them after a search in PBEsol, and corrected for its size", "program": "VASP 6.6.1, with our DFT code for the band gap and the permittivities, and pydefect 0.10.1 for the correction", "known_error": "Seventeen donors' levels were 0.19 eV from measured ones on average, but the six deeper than 0.1 eV were 0.4 off and the worst 1.7."}, "notes": ["Charges from +1 to −1 were calculated, in a supercell of 56 atoms whose images lie 11.1 Å apart. There, at one mean-value k-point, away from Γ, VASP relaxed ten defect structures with PBEsol, and then, with r²SCAN+rVV10, the best at each charge that the defect held. A relaxation stops, often at its first step in the second functional, once it is predicted to gain under 4 meV more in the first or 8 meV in the second, and that gain is counted. One that runs out of steps may have up to 50 meV left. The size correction (after Kumagai and Oba) uses a static permittivity of 11.8 to 13.5 by axis.", "Only the nearest neighbours are listed, so longer bonds may be left out."], "caution": "Some of these results are doubtful; see the notes after them.", "values": {"host_band_gap_eV": 1.75, "stable_charges": [1, 0], "transition_levels": [{"charges": "+1/0", "above_valence_band_eV": 1.6, "below_conduction_band_eV": 0.15}]}, "structure": {"cell": {"a": 7.867, "b": 7.874, "c": 11.121}, "sites": [["Y", "4c", 0.25, 0.25, 0.25], ["Mg", "4a", 0, 0, 0], ["Al", "4e", 0, 0.25, 0.619], ["Se", "8h", 0, 0.0065, 0.7524], ["Se", "8i", 0.2408, 0.25, 0.9963]], "relaxed_in": "r²SCAN+rVV10", "starting_structure": "a calculated one from the Alexandria database"}, "ground_state": {"method": "r²SCAN+rVV10", "program": "our DFT code", "energy_above_hull_meV_per_atom": 58, "magnetic_order": "none"}, "notes_on_the_results": {"notes": ["VASP then ran DD-RSH-CAM on two of the defect's structures and on the perfect cell, with the atoms held. Those are the states that were stable in r²SCAN or might become so, with any other spin that lay lowest in PBEsol but that neither of the two could hold, and the hybrid hasn't tested any other charge. The valence-band top is the perfect cell's highest level, moved by r²SCAN's step from its k-point to the true top, and the gap of 1.8 eV is DD-RSH-CAM's by our DFT code. DD-RSH-CAM's share of exact exchange falls from 100% at short range to 16% at long range, which is the inverse of the crystal's electronic permittivity, and is half way between at 0.4 Å.", "As the Fermi level rises through the gap, the defect's charge goes from +1 to 0. (+1/0) lies 1.60 eV above the valence-band top and 0.15 eV below the conduction-band bottom. No negative state was found to be stable in the gap.", "Counting from the valence-band top, the study from r²SCAN+rVV10's energies, in HSE06's gap of 1.4 eV, has (+1/0) at 1.37 eV. That puts (+1/0) 0.03 eV below HSE06's conduction-band bottom.", "At a charge of +1, it has 6 Se at 2.70 Å, where Y had 6 Se at 2.82 Å. At a charge of 0, with one unpaired electron and 73% of the atoms' spin on one Zr, it has 6 Se at 2.74 Å, where Y had 6 Se at 2.82 Å.", "Where Zr has a partly filled d or f shell, its levels are less sure, since its structures and spins come from semilocal functionals, and a hybrid too can misplace such a shell. At a charge of −1 the extra electrons spread widely from each of the search's usual starting structures that settled in PBEsol, whose conduction band lies too low. So three distorted starting structures were relaxed again at a k-point where that band lies 0.71 eV higher. None gave a settled structure with those electrons localised in the gap. A DX centre isn't ruled out.", "The remaining notes are on the crystal's structure and ground state.", "At its size, the gap in r²SCAN+rVV10 is typically 20 to 40% too narrow, by our tests, and can be under half the real one."]}, "run_times": {"this_property": ["Our DFT code, r²SCAN DFPT permittivity and Born charges with their ground state (14 atoms, 72 k-points, further k-points of its own for the field's response): 32 s on 16 vCPUs (AMD EPYC).", "Our DFT code, RPA@r²SCAN dielectric matrix at one q-point with its ground state (14 atoms, 1 k-point, 1,437 empty bands, 150 eV screening cutoff): 15 s on 16 vCPUs (AMD EPYC).", "Our DFT code, DD-RSH-CAM single point (14 atoms, 48 k-points): 65 s on 16 vCPUs (AMD EPYC).", "Our DFT code, r²SCAN single point, 2 runs (14 atoms): 8 s (3×3×3 k-mesh) and 18 s (5×5×5 k-mesh) on 4 vCPUs (AMD EPYC).", "Our DFT code, r²SCAN single point with band energies (14 atoms, 3×3×3 k-mesh, bands at 47 k-points): 10 s on 16 vCPUs (AMD EPYC).", "Our DFT code, r²SCAN single point with band energies, 2 runs (14 atoms): 11 s (3×3×3 k-mesh, bands at 5 k-points) and 13 s (4×4×4 k-mesh, bands at 4 k-points) on 4 vCPUs.", "Our DFT code, HSE06 single point (14 atoms, 48 k-points): 2.2 min on 16 vCPUs (Intel Xeon).", "Our DFT code, r²SCAN DFPT Γ-point phonons, permittivity and Born charges with their ground state (14 atoms, 72 k-points, further k-points of its own for the field's response): 60 s on 16 vCPUs (AMD EPYC).", "pydefect, finite-size charge corrections, 12 runs: 2 to 4 s each on 4 vCPUs, summing to 31 s.", "Its runs, timed or not, include those on the perfect crystal, and the semilocal search for the defect's structures."]}}